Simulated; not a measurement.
{"formula": "Ba3Al3As5", "space_group": "R-3c", "property": "point defect", "of": {"defect": "Al vacancy", "site": ["Al", "18e", 0.271, 0, 0.25]}, "method": {"name": "HSE06 supercell at one k-point, with the atoms held where r²SCAN+rVV10 left them after a search in PBEsol, and corrected for its size", "program": "VASP 6.6.1, with our DFT code for the band gap and the permittivities, and pydefect 0.10.1 for the correction"}, "notes": ["The remaining notes are on the crystal's structure and ground state.", "The gap in r²SCAN+rVV10 is typically 20 to 30% too narrow, by our tests."], "caution": "Some of these results are doubtful; see the notes after them.", "values": {"host_band_gap_eV": 1.95, "stable_charges": null, "transition_levels": [{"charges": "+3/+1", "above_valence_band_eV": null, "below_conduction_band_eV": null}, {"charges": "+1/-1", "above_valence_band_eV": null, "below_conduction_band_eV": null}, {"charges": "-1/-3", "above_valence_band_eV": 1.23, "below_conduction_band_eV": 0.72}]}, "structure": {"cell": {"a": 14.969, "c": 29.713}, "sites": [["Ba", "6a", 0, 0, 0.25], ["Ba", "12c", 0, 0, 0.1017], ["Ba", "36f", 0.0243, 0.472, 0.3272], ["Al", "18e", 0.271, 0, 0.25], ["Al", "36f", 0.0315, 0.4767, 0.0489], ["As", "18e", 0.6306, 0, 0.25], ["As", "36f", 0.0393, 0.2237, 0.9313], ["As", "36f", 0.0633, 0.1988, 0.3117]], "relaxed_in": "r²SCAN+rVV10", "starting_structure": "a measured one from the Crystallography Open Database"}, "ground_state": {"method": "r²SCAN+rVV10", "program": "our DFT code", "energy_above_hull_meV_per_atom": 0, "magnetic_order": "none"}, "notes_on_the_results": {"notes": ["Charges from +3 to −3 were calculated, in a supercell of 66 atoms whose images lie 13.1 Å apart. There, at one mean-value k-point, away from Γ, VASP relaxed 32 defect structures with PBEsol, and then, with r²SCAN+rVV10, the best at each charge that the defect held. A relaxation stops, often at its first step in the second functional, once it is predicted to gain under 4 meV more in the first or 8 meV in the second, and that gain is counted. One that runs out of steps may have up to 50 meV left. The size correction (after Kumagai and Oba) uses a static permittivity of 16.1. Of two sites it is on the one that is lowest at a charge of −3, by 0.34 eV in PBEsol. Its other charges were started only there, and on another site its levels may differ.", "VASP then ran HSE06 on seven of the defect's structures and on the perfect cell, with the atoms held. Those are the states that were stable in r²SCAN or might become so, and the hybrid hasn't tested any other charge. The valence-band top is the perfect cell's highest level, moved by r²SCAN's step from its k-point to the true top, and the gap of 1.9 eV is HSE06's by our DFT code.", "As the Fermi level rises through the gap, the defect's charge seems to go from +3 to +1, then −1, then −3. (+3/+1) isn't settled, and came out 0.03 eV above the valence-band top and 1.91 eV below the conduction-band bottom. It takes more than one electron at once, but there the charge +2 lies 0.00 eV higher, so near that a negative U isn't shown. (+1/−1) isn't settled: at a charge of 0, its hole might trap itself in so polar a crystal, and no distortion that would trap it was calculated. Whatever that state's energy, the charges +1 and −1 cross 0.18 eV above the valence-band top and 1.77 eV below the conduction-band bottom, so the acceptor level is at least that deep. The charge of +1 may not be stable at all, since the state at a charge of 0 may lie lower. (−1/−3) lies 1.23 eV above the valence-band top and 0.72 eV below the conduction-band bottom. It takes more than one electron at once (negative U), and there the charge −2 lies 0.22 eV higher.", "Counting from the valence-band top, the study from r²SCAN+rVV10's energies, in the same gap, has (+2/+1) at 0.06 eV; (+1/−1) unsettled at 0.12 eV; (−1/−3) at 1.15 eV.", "At a charge of −3, its 4 nearest As (at first 2.46 to 2.54 Å away) move about 0.2 Å outwards. At a charge of −1, its 4 nearest As (at first 2.46 to 2.54 Å away) move by up to 0.4 Å outwards and 0.6 Å inwards, and two As have formed a bond of 2.56 Å. At a charge of +1, one As atom nearby moves 2.0 Å, into the empty site, and then has 2 As at 2.44 to 2.55 Å and 1 Al at 2.50 Å. At a charge of +3, one As atom nearby moves 2.4 Å, into the empty site, and then has 3 As at 2.43 to 2.61 Å and 1 Al at 2.94 Å.", "At a charge of −1 or above, the vacancy's holes can bond the anions around it in many ways. So further starting structures brought those anions together, or moved one towards the empty site. The most promising new structures, if any, were also relaxed in r²SCAN+rVV10, and count where it finds them clearly lower. A still lower one isn't ruled out. That near the valence-band top, and at so high a charge, (+3/+1) may not lie in the gap at all, given the error of the correction for the cell's size.", "At a charge of +1 and +3 it has in effect become As on Al's site beside a vacancy of As. No barrier to that change was calculated, so a plain vacancy may persist, with other levels. Only the nearest neighbours are listed, so longer bonds may be left out."], "on_the_method": {"known_error": "This sort of defect wasn't checked systematically, but donors' levels deeper than 0.1 eV were 0.3 eV from measured ones on average, and anion vacancies' 0.5 eV."}}, "run_times": {"this_property": ["Our DFT code, r²SCAN single point, 2 runs (66 atoms): 17 s (9 k-points) and 25 s (3×3×3 k-mesh) on 16 vCPUs (AMD EPYC).", "Our DFT code, r²SCAN single point with band energies, 3 runs (66 atoms): from 31 s (16 k-points, bands at 4 k-points) to 75 s (9 k-points, bands at 25 k-points) on 16 vCPUs (AMD EPYC), summing to 2.9 min.", "Our DFT code, HSE06 single point (66 atoms, 4 k-points): 9.6 min on 32 vCPUs (AMD EPYC).", "Our DFT code, r²SCAN DFPT Γ-point phonons, permittivity and Born charges with their ground state (66 atoms, 2×2×2 k-mesh, further k-points of its own for the field's response): 7.6 min on 16 vCPUs (AMD EPYC).", "pydefect, finite-size charge corrections, 46 runs: 2 to 5 s each on 4 vCPUs, summing to 2.6 min.", "Its runs, timed or not, include those on the perfect crystal, and the semilocal search for the defect's structures."]}}